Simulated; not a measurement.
{"formula": "K2LaAcTe4", "space_group": "P2/m", "property": "spin–orbit splittings at the band edges", "method": {"name": "r²SCAN with spin–orbit coupling", "program": "dft", "known_error": "In our tests on 11 semiconductors with no atom heavier than tellurium, r²SCAN's split-off energies were typically 5% under the measured ones (in Carrier and Wei, arXiv:cond-mat/0403409), while its gaps are usually too narrow, and its spin splittings have had only one test against measurement (Sakano et al., arXiv:1205.3005)."}, "notes": ["The bands, and so the gap, were made self-consistent with spin–orbit coupling, with no atom moved.", "The crystal has an inversion, which with time reversal keeps every level twofold, so no band's spins are split.", "Coordinates of k are in the reciprocal axes of the conventional cell.", "The remaining notes are on the crystal's structure and ground state.", "The gap in r²SCAN+rVV10 is typically 20 to 30% too narrow, by our tests.", "With spin–orbit coupling a gap in r²SCAN+rVV10 is usually too narrow, so it needn't be nearer the real one than the gap without."], "caution": "Some of these results are doubtful; see the notes after them.", "structure": {"cell": {"a": 8.235, "b": 4.753, "c": 8.541, "beta": 108.74}, "sites": [["K", "1a", 0, 0, 0], ["K", "1e", 0.5, 0.5, 0], ["La", "1f", 0, 0.5, 0.5], ["Ac", "1g", 0.5, 0, 0.5], ["Te", "2m", 0.2343, 0, 0.7221], ["Te", "2n", 0.2513, 0.5, 0.2738]], "relaxed_in": "r²SCAN+rVV10", "starting_structure": "a calculated one from the Alexandria database"}, "values": {"r²SCAN_gap_without_the_coupling_eV": 2.05, "r²SCAN_gap_with_the_coupling_eV": 1.78, "valence_top_at": "Γ", "conduction_bottom_at": "zone-boundary point k = (0.5, 0.5, −0.5)", "valence_spin_splitting_meV": 0, "valence_spin_splitting_coefficient_α_eV_Å": 0, "conduction_spin_splitting_meV": 0, "conduction_spin_splitting_coefficient_α_eV_Å": 0}, "ground_state": {"method": "r²SCAN+rVV10", "program": "dft", "energy_above_hull_meV_per_atom": 3, "magnetic_order": "none"}, "notes_on_the_results": {"notes": ["Without the coupling, the valence edge at Γ has three levels within 165 meV. With it, the second pair of levels there lies 131 meV lower than the first, and the third 490 meV lower. The closest fit to one threefold level has a split-off energy of 401 meV. That doesn't count as a value, since without the coupling another level lies only 298 meV beyond them, and may be among those pairs.", "Without the coupling, the conduction edge isn't a threefold level that lies clear of the other bands, so it gets no split-off energy."]}, "run_times": {"this_property": ["r²SCAN single point, 2 runs (8 atoms): 15 s (32 k-points) and 32 s (120 k-points) on 4 vCPUs (Intel Xeon).", "r²SCAN single point with band energies (8 atoms, 32 k-points, bands at 88 k-points): 19 s on 16 vCPUs (Intel Xeon).", "r²SCAN single point with band energies (8 atoms, 32 k-points, bands at 19 k-points): 29 s on 4 vCPUs (Intel Xeon).", "r²SCAN+SOC single point with band energies (8 atoms, 32 k-points, with a search for the band edges over many further k-points): 5.2 min on 16 vCPUs (Intel Xeon).", "Together these used 93 vCPU-minutes."]}}